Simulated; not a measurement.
{"material": "amorphous Ca₀.₈Si₀.₂O₁.₂ on GaN", "family": "amorphous insulators on GaN and silicon carbide", "design": {"channel": "GaN", "host": "Ca", "guest": "Si", "share": 0.2, "nitrogen": 0}, "what": "one periodic stack of amorphous Ca₀.₈Si₀.₂O₁.₂ and GaN(0001), with two interfaces", "formula": "Ca44Ga120H18N120O75Si11", "method": "Quenched from the melt with the learned potential PET-MAD, and partly relaxed in r²SCAN with the channel's inner planes held. The barriers use this stack's line-up, HSE06 edges for the channel, and dielectric-dependent PBE0 edges for the vibrating glass. The channel is two mirrored halves, whose backs are capped with hydrogen and face each other across a gap.", "check_against_measurements": {"summary": "Barriers for holes were compared with 18 photoemission values from three groups, mostly of simple oxides on GaN. A change of insulator within one group's values was 0.63 eV off, against 1.03 eV for predicting no change, but among the metal oxides alone it was hardly better than predicting no change. Barriers for electrons failed the same check (1.6 eV off, no better than no change), and oxynitrides, the interface's own dipole and the other properties are unchecked.", "properties": {"barrier for holes": {"bar": "missed, with an error in a change of 0.63 eV, where 0.5 was allowed and predicting no change gives 1.03", "least_change_taken_as_resolved": "0.65 eV"}}, "failed": {"barrier for electrons": "an error in a change of 1.63 eV, against a bar of 0.50 and 1.60 for predicting no change"}}, "known_limit": "Against 12 measured cases on GaN and SiC, ten of this method's conduction edges were within about 0.8 eV, as often high as low. MgO's was about 3 eV too low, and that of an oxide of Al and Ti 1.5 eV too high. So a change in the barrier for electrons between insulators was no better than predicting none.", "caveats": ["By our own rule, a cell is partly crystallised if its cations' strongest Bragg peak is over half a perfect crystal's. Glassy ones have 0.15 to 0.4 of it, and some lie between.", "The hybrid's gaps of these glasses can miss those of real films by about 2 eV either way. Silica's is 9.9 eV against a measured 8.9 (Afanas'ev and Stesmans, 2000), and MgO's barriers on GaN are 2.3 eV for holes and 0.1 for electrons, against a measured 1.2 and 2.8 (Supardan and colleagues, 2019)."], "quench_ps": 13.8, "partly_crystallised": false, "strongest_bragg_peak_of_the_cations": 0.239, "barriers_ev": {"electrons": 2.174, "holes": 0.586}, "r2scan_gap_at_one_k_point_ev": 1.293, "largest_force_left_ev_angstrom": 0.248, "structure_from_learned_potential": {"lattice_angstrom": [[9.567, 5.524, 0.0], [-9.567, 5.524, 0.0], [0.0, 0.0, 51.897]], "sites_fractional": [["Ga", 0.99, 0.4859, 0.5446], ["Ga", 0.1738, 0.8299, 0.5417], ["Ga", 0.9932, 0.0141, 0.5415], ["Ga", 0.179, 0.3433, 0.5425], ["Ga", 0.3296, 0.6656, 0.5314], ["Ga", 0.3293, 0.1581, 0.5428], ["Ga", 0.5028, 0.4947, 0.5406], ["Ga", 0.656, 0.8168, 0.5406], ["Ga", 0.5068, 0.0011, 0.5425], ["Ga", 0.6636, 0.3415, 0.5443], ["Ga", 0.8468, 0.6745, 0.5414], ["Ga", 0.8291, 0.1644, 0.5335], ["N", 0.1558, 0.6547, 0.5284], ["N", 0.3385, 0.997, 0.5289], ["N", 0.1683, 0.172, 0.5294], ["N", 0.3399, 0.5032, 0.5268], ["N", 0.499, 0.8328, 0.5272], ["N", 0.4941, 0.3247, 0.5285], ["N", 0.6725, 0.6608, 0.528], ["N", 0.8202, 0.9918, 0.5276], ["N", 0.6668, 0.1742, 0.5289], ["N", 0.8351, 0.5005, 0.5295], ["N", 0.0104, 0.8479, 0.5296], ["N", 0.0022, 0.3293, 0.529], ["Ga", 0.1619, 0.6653, 0.4901], ["Ga", 0.334, 0.0001, 0.4914], ["Ga", 0.1678, 0.1673, 0.4915], ["Ga", 0.3345, 0.4978, 0.4894], ["Ga", 0.5025, 0.8361, 0.4896], ["Ga", 0.4993, 0.3314, 0.4913], ["Ga", 0.6676, 0.665, 0.4908], ["Ga", 0.8324, 0.9973, 0.4897], ["Ga", 0.6642, 0.1684, 0.4905], ["Ga", 0.8328, 0.4995, 0.4918], ["Ga", 0.0014, 0.8355, 0.4915], ["Ga", 0.0028, 0.3356, 0.4906], ["N", 0.0, 0.5, 0.4783], ["N", 0.1667, 0.8333, 0.4783], ["N", 0.0, 0.0, 0.4783], ["N", 0.1667, 0.3333, 0.4783], ["N", 0.3333, 0.6667, 0.4783], ["N", 0.3333, 0.1667, 0.4783], ["N", 0.5, 0.5, 0.4783], ["N", 0.6667, 0.8333, 0.4783], ["N", 0.5, 0.0, 0.4783], ["N", 0.6667, 0.3333, 0.4783], ["N", 0.8333, 0.6667, 0.4783], ["N", 0.8333, 0.1667, 0.4783], ["Ga", 0.0, 0.5, 0.4406], ["Ga", 0.1667, 0.8333, 0.4406], ["Ga", 0.0, 0.0, 0.4406], ["Ga", 0.1667, 0.3333, 0.4406], ["Ga", 0.3333, 0.6667, 0.4406], ["Ga", 0.3333, 0.1667, 0.4406], ["Ga", 0.5, 0.5, 0.4406], ["Ga", 0.6667, 0.8333, 0.4406], ["Ga", 0.5, 0.0, 0.4406], ["Ga", 0.6667, 0.3333, 0.4406], ["Ga", 0.8333, 0.6667, 0.4406], ["Ga", 0.8333, 0.1667, 0.4406], ["N", 0.1667, 0.6667, 0.4282], ["N", 0.3333, 1.0, 0.4282], ["N", 0.1667, 0.1667, 0.4282], ["N", 0.3333, 0.5, 0.4282], ["N", 0.5, 0.8333, 0.4282], ["N", 0.5, 0.3333, 0.4282], ["N", 0.6667, 0.6667, 0.4282], ["N", 0.8333, 1.0, 0.4282], ["N", 0.6667, 0.1667, 0.4282], ["N", 0.8333, 0.5, 0.4282], ["N", 0.0, 0.8333, 0.4282], ["N", 1.0, 0.3333, 0.4282], ["Ga", 0.1667, 0.6667, 0.3905], ["Ga", 0.3333, 1.0, 0.3905], ["Ga", 0.1667, 0.1667, 0.3905], ["Ga", 0.3333, 0.5, 0.3905], ["Ga", 0.5, 0.8333, 0.3905], ["Ga", 0.5, 0.3333, 0.3905], ["Ga", 0.6667, 0.6667, 0.3905], ["Ga", 0.8333, 1.0, 0.3905], ["Ga", 0.6667, 0.1667, 0.3905], ["Ga", 0.8333, 0.5, 0.3905], ["Ga", 0.0, 0.8333, 0.3905], ["Ga", 1.0, 0.3333, 0.3905], ["N", 0.0, 0.5, 0.3782], ["N", 0.1667, 0.8333, 0.3782], ["N", 0.0, 0.0, 0.3782], ["N", 0.1667, 0.3333, 0.3782], ["N", 0.3333, 0.6667, 0.3782], ["N", 0.3333, 0.1667, 0.3782], ["N", 0.5, 0.5, 0.3782], ["N", 0.6667, 0.8333, 0.3782], ["N", 0.5, 0.0, 0.3782], ["N", 0.6667, 0.3333, 0.3782], ["N", 0.8333, 0.6667, 0.3782], ["N", 0.8333, 0.1667, 0.3782], ["Ga", 0.0, 0.5, 0.3405], ["Ga", 0.1667, 0.8333, 0.3405], ["Ga", 0.0, 0.0, 0.3405], ["Ga", 0.1667, 0.3333, 0.3405], ["Ga", 0.3333, 0.6667, 0.3405], ["Ga", 0.3333, 0.1667, 0.3405], ["Ga", 0.5, 0.5, 0.3405], ["Ga", 0.6667, 0.8333, 0.3405], ["Ga", 0.5, 0.0, 0.3405], ["Ga", 0.6667, 0.3333, 0.3405], ["Ga", 0.8333, 0.6667, 0.3405], ["Ga", 0.8333, 0.1667, 0.3405], ["N", 0.1667, 0.6667, 0.3281], ["N", 0.3333, 1.0, 0.3281], ["N", 0.1667, 0.1667, 0.3281], ["N", 0.3333, 0.5, 0.3281], ["N", 0.5, 0.8333, 0.3281], ["N", 0.5, 0.3333, 0.3281], ["N", 0.6667, 0.6667, 0.3281], ["N", 0.8333, 1.0, 0.3281], ["N", 0.6667, 0.1667, 0.3281], ["N", 0.8333, 0.5, 0.3281], ["N", 0.0, 0.8333, 0.3281], ["N", 1.0, 0.3333, 0.3281], ["H", 0.3333, 1.0, 0.3085], ["H", 0.1667, 0.1667, 0.3085], ["H", 0.3333, 0.5, 0.3085], ["H", 0.5, 0.8333, 0.3085], ["H", 0.6667, 0.6667, 0.3085], ["H", 0.6667, 0.1667, 0.3085], ["H", 0.8333, 0.5, 0.3085], ["H", 0.0, 0.8333, 0.3085], ["H", 1.0, 0.3333, 0.3085], ["Ga", 0.9963, 0.4995, 0.0038], ["Ga", 0.1684, 0.8263, 0.9986], ["Ga", 0.0001, 0.9917, 0.997], ["Ga", 0.166, 0.3281, 0.0009], ["Ga", 0.3302, 0.6533, 0.9993], ["Ga", 0.3323, 0.1609, 0.0063], ["Ga", 0.4979, 0.4932, 0.9993], ["Ga", 0.6652, 0.8312, 0.0057], ["Ga", 0.5012, 0.9953, 0.9981], ["Ga", 0.67, 0.3288, 0.9993], ["Ga", 0.8342, 0.6634, 0.9995], ["Ga", 0.8357, 0.1649, 0.997], ["N", 0.1705, 0.6622, 0.013], ["N", 0.3361, 0.9962, 0.0126], ["N", 0.164, 0.1603, 0.0124], ["N", 0.3335, 0.4922, 0.0133], ["N", 0.4946, 0.8244, 0.0122], ["N", 0.5022, 0.329, 0.0119], ["N", 0.6646, 0.6621, 0.0115], ["N", 0.8352, 0.9974, 0.0114], ["N", 0.6687, 0.1627, 0.0116], ["N", 0.8265, 0.4962, 0.0142], ["N", 0.0009, 0.828, 0.0118], ["N", 0.0002, 0.3301, 0.0124], ["Ga", 0.1679, 0.6668, 0.0502], ["Ga", 0.3337, 0.9976, 0.0504], ["Ga", 0.1648, 0.1658, 0.0505], ["Ga", 0.3333, 0.4996, 0.0502], ["Ga", 0.4976, 0.8322, 0.0503], ["Ga", 0.5023, 0.3343, 0.0503], ["Ga", 0.6669, 0.6648, 0.0502], ["Ga", 0.8356, 0.002, 0.0498], ["Ga", 0.6674, 0.1663, 0.0491], ["Ga", 0.832, 0.4996, 0.0508], ["Ga", 0.0005, 0.8328, 0.0492], ["Ga", 0.9995, 0.3323, 0.05], ["N", 0.0, 0.5, 0.0624], ["N", 0.1667, 0.8333, 0.0624], ["N", 0.0, 0.0, 0.0624], ["N", 0.1667, 0.3333, 0.0624], ["N", 0.3333, 0.6667, 0.0624], ["N", 0.3333, 0.1667, 0.0624], ["N", 0.5, 0.5, 0.0624], ["N", 0.6667, 0.8333, 0.0624], ["N", 0.5, 0.0, 0.0624], ["N", 0.6667, 0.3333, 0.0624], ["N", 0.8333, 0.6667, 0.0624], ["N", 0.8333, 0.1667, 0.0624], ["Ga", 0.0, 0.5, 0.1001], ["Ga", 0.1667, 0.8333, 0.1001], ["Ga", 0.0, 0.0, 0.1001], ["Ga", 0.1667, 0.3333, 0.1001], ["Ga", 0.3333, 0.6667, 0.1001], ["Ga", 0.3333, 0.1667, 0.1001], ["Ga", 0.5, 0.5, 0.1001], ["Ga", 0.6667, 0.8333, 0.1001], ["Ga", 0.5, 0.0, 0.1001], ["Ga", 0.6667, 0.3333, 0.1001], ["Ga", 0.8333, 0.6667, 0.1001], ["Ga", 0.8333, 0.1667, 0.1001], ["N", 0.1667, 0.6667, 0.1124], ["N", 0.3333, 1.0, 0.1124], ["N", 0.1667, 0.1667, 0.1124], ["N", 0.3333, 0.5, 0.1124], ["N", 0.5, 0.8333, 0.1124], ["N", 0.5, 0.3333, 0.1124], ["N", 0.6667, 0.6667, 0.1124], ["N", 0.8333, 1.0, 0.1124], ["N", 0.6667, 0.1667, 0.1124], ["N", 0.8333, 0.5, 0.1124], ["N", 0.0, 0.8333, 0.1124], ["N", 1.0, 0.3333, 0.1124], ["Ga", 0.1667, 0.6667, 0.1501], ["Ga", 0.3333, 1.0, 0.1501], ["Ga", 0.1667, 0.1667, 0.1501], ["Ga", 0.3333, 0.5, 0.1501], ["Ga", 0.5, 0.8333, 0.1501], ["Ga", 0.5, 0.3333, 0.1501], ["Ga", 0.6667, 0.6667, 0.1501], ["Ga", 0.8333, 1.0, 0.1501], ["Ga", 0.6667, 0.1667, 0.1501], ["Ga", 0.8333, 0.5, 0.1501], ["Ga", 0.0, 0.8333, 0.1501], ["Ga", 1.0, 0.3333, 0.1501], ["N", 0.0, 0.5, 0.1625], ["N", 0.1667, 0.8333, 0.1625], ["N", 0.0, 0.0, 0.1625], ["N", 0.1667, 0.3333, 0.1625], ["N", 0.3333, 0.6667, 0.1625], ["N", 0.3333, 0.1667, 0.1625], ["N", 0.5, 0.5, 0.1625], ["N", 0.6667, 0.8333, 0.1625], ["N", 0.5, 0.0, 0.1625], ["N", 0.6667, 0.3333, 0.1625], ["N", 0.8333, 0.6667, 0.1625], ["N", 0.8333, 0.1667, 0.1625], ["Ga", 0.0, 0.5, 0.2002], ["Ga", 0.1667, 0.8333, 0.2002], ["Ga", 0.0, 0.0, 0.2002], ["Ga", 0.1667, 0.3333, 0.2002], ["Ga", 0.3333, 0.6667, 0.2002], ["Ga", 0.3333, 0.1667, 0.2002], ["Ga", 0.5, 0.5, 0.2002], ["Ga", 0.6667, 0.8333, 0.2002], ["Ga", 0.5, 0.0, 0.2002], ["Ga", 0.6667, 0.3333, 0.2002], ["Ga", 0.8333, 0.6667, 0.2002], ["Ga", 0.8333, 0.1667, 0.2002], ["N", 0.1667, 0.6667, 0.2125], ["N", 0.3333, 1.0, 0.2125], ["N", 0.1667, 0.1667, 0.2125], ["N", 0.3333, 0.5, 0.2125], ["N", 0.5, 0.8333, 0.2125], ["N", 0.5, 0.3333, 0.2125], ["N", 0.6667, 0.6667, 0.2125], ["N", 0.8333, 1.0, 0.2125], ["N", 0.6667, 0.1667, 0.2125], ["N", 0.8333, 0.5, 0.2125], ["N", 0.0, 0.8333, 0.2125], ["N", 1.0, 0.3333, 0.2125], ["H", 0.3333, 1.0, 0.2322], ["H", 0.1667, 0.1667, 0.2322], ["H", 0.3333, 0.5, 0.2322], ["H", 0.5, 0.8333, 0.2322], ["H", 0.6667, 0.6667, 0.2322], ["H", 0.6667, 0.1667, 0.2322], ["H", 0.8333, 0.5, 0.2322], ["H", 0.0, 0.8333, 0.2322], ["H", 1.0, 0.3333, 0.2322], ["O", 0.9707, 0.3428, 0.7169], ["Ca", 0.352, 0.5222, 0.6657], ["Ca", 0.7564, 0.6204, 0.67], ["O", 0.3008, 0.1172, 0.5779], ["Ca", 0.8198, 0.5767, 0.7293], ["Ca", 0.0238, 0.1378, 0.9325], ["O", 0.8466, 0.5129, 0.6392], ["O", 0.4568, 0.5147, 0.8052], ["O", 0.5523, 0.1699, 0.8989], ["Ca", 0.1119, 0.9042, 0.9364], ["Ca", 0.2612, 0.7989, 0.8269], ["O", 0.5843, 0.2819, 0.8024], ["O", 0.6965, 0.3502, 0.9632], ["O", 0.9624, 0.0517, 0.5759], ["O", 0.7076, 0.4139, 0.8593], ["O", 0.1032, 0.1056, 0.679], ["O", 0.1027, 0.8521, 0.6259], ["Si", 0.6018, 0.7385, 0.639], ["O", 0.4652, 0.4628, 0.9647], ["Ca", 0.0077, 0.8759, 0.8065], ["Ca", 0.386, 0.2618, 0.9001], ["O", 0.6674, 0.4356, 0.6986], ["Ca", 0.3623, 0.0772, 0.7894], ["Ca", 0.0086, 0.6408, 0.6012], ["O", 0.5223, 0.9807, 0.9646], ["O", 0.5299, 0.1714, 0.6262], ["O", 0.2038, 0.404, 0.5758], ["Si", 0.0153, 0.6042, 0.9067], ["Ca", 0.5735, 0.945, 0.7802], ["O", 0.9673, 0.986, 0.7317], ["Ca", 0.9856, 0.9412, 0.6482], ["O", 0.3902, 0.2638, 0.8563], ["O", 0.9416, 0.4276, 0.82], ["O", 0.8093, 0.6535, 0.8167], ["Ca", 0.9001, 0.621, 0.8556], ["O", 0.6467, 0.3667, 0.5785], ["Ca", 0.6675, 0.7166, 0.7952], ["O", 0.7185, 0.1289, 0.8533], ["O", 0.3352, 0.611, 0.9637], ["O", 0.2022, 0.8302, 0.9653], ["Ca", 0.0763, 0.931, 0.5883], ["O", 0.481, 0.4794, 0.5752], ["Si", 0.208, 0.7502, 0.7621], ["Ca", 0.1436, 0.5809, 0.7123], ["Ca", 0.5406, 0.1757, 0.8467], ["O", 0.1157, 0.3641, 0.85], ["O", 0.0135, 0.7465, 0.9011], ["Ca", 0.3509, 0.8012, 0.9401], ["O", 0.4535, 0.9821, 0.8139], ["O", 0.1925, 0.8084, 0.5763], ["O", 0.206, 0.1545, 0.7978], ["O", 0.7111, 0.8712, 0.7589], ["O", 0.1467, 0.6063, 0.9208], ["O", 0.9572, 0.8046, 0.6785], ["O", 0.8133, 0.6337, 0.9643], ["Ca", 0.9229, 0.5763, 0.7916], ["Ca", 0.3785, 0.9807, 0.6007], ["O", 0.016, 0.9934, 0.963], ["Ca", 0.0641, 0.6886, 0.6608], ["O", 0.6456, 0.1766, 0.6826], ["O", 0.5499, 0.0004, 0.5761], ["O", 0.1838, 0.3378, 0.965], ["O", 0.7632, 0.8003, 0.6284], ["Ca", 0.6352, 0.0595, 0.6484], ["Ca", 0.3038, 0.5375, 0.7802], ["O", 0.5004, 0.5857, 0.6246], ["O", 0.869, 0.4982, 0.9247], ["O", 0.957, 0.4389, 0.5793], ["Ca", 0.8278, 0.1365, 0.8187], ["Ca", 0.0313, 0.4, 0.9458], ["O", 0.9541, 0.0404, 0.7811], ["Si", 0.0847, 0.429, 0.8248], ["O", 0.3971, 0.9492, 0.867], ["Ca", 0.4353, 0.3021, 0.6019], ["O", 0.6185, 0.767, 0.5742], ["Ca", 0.0634, 0.2104, 0.7152], ["O", 0.275, 0.3548, 0.6967], ["Ca", 0.7988, 0.3029, 0.8819], ["Ca", 0.8537, 0.3761, 0.6843], ["O", 0.0924, 0.5779, 0.7615], ["Ca", 0.6037, 0.4547, 0.8283], ["Ca", 0.5447, 0.2139, 0.7165], ["O", 0.7662, 0.4098, 0.7623], ["Si", 0.872, 0.9132, 0.7566], ["Ca", 0.2853, 0.3283, 0.8302], ["O", 0.9687, 0.5187, 0.9697], ["O", 0.5493, 0.8462, 0.6298], ["Si", 0.333, 0.4673, 0.9523], ["O", 0.6813, 0.8992, 0.8156], ["O", 0.8889, 0.7078, 0.5761], ["O", 0.3578, 0.7578, 0.7678], ["O", 0.3393, 0.2951, 0.6513], ["Ca", 0.3959, 0.6064, 0.5897], ["O", 0.0715, 0.2976, 0.8029], ["O", 0.8212, 0.1633, 0.6206], ["Ca", 0.5766, 0.9117, 0.8511], ["O", 0.2019, 0.5977, 0.6705], ["Si", 0.2672, 0.2277, 0.6793], ["O", 0.3121, 0.9483, 0.9135], ["O", 0.2018, 0.8171, 0.7347], ["O", 0.9547, 0.2731, 0.9105], ["O", 0.7519, 0.1863, 0.7821], ["Ca", 0.674, 0.1292, 0.938], ["Ca", 0.1754, 0.9436, 0.8782], ["O", 0.3494, 0.1533, 0.6928], ["O", 0.0906, 0.8318, 0.841], ["Si", 0.8297, 0.5032, 0.9551], ["Si", 0.6578, 0.261, 0.7771], ["O", 0.1631, 0.0942, 0.9074], ["O", 0.864, 0.1822, 0.9627], ["O", 0.8808, 0.7751, 0.766], ["O", 0.5292, 0.1505, 0.7585], ["O", 0.5899, 0.6969, 0.669], ["O", 0.965, 0.5926, 0.7004], ["Si", 0.1008, 0.1927, 0.783], ["Ca", 0.6864, 0.6224, 0.5949], ["Si", 0.4538, 0.9982, 0.8969], ["Ca", 0.7175, 0.9621, 0.5965], ["Ca", 0.5345, 0.2774, 0.6627], ["Ca", 0.1082, 0.9279, 0.7087], ["O", 0.2186, 0.5751, 0.8168], ["O", 0.1434, 0.2876, 0.7576], ["Ca", 0.1466, 0.435, 0.8911], ["Ca", 0.0077, 0.2659, 0.5943], ["Ca", 0.7531, 0.32, 0.6091], ["O", 0.3121, 0.4389, 0.9218], ["Ca", 0.9465, 0.3423, 0.758], ["O", 0.9995, 0.5232, 0.8797], ["O", 0.1637, 0.8169, 0.7867], ["O", 0.5411, 0.928, 0.908]]}, "structure_after_r2scan": {"lattice_angstrom": [[9.567, 5.524, 0.0], [-9.567, 5.524, 0.0], [0.0, 0.0, 51.897]], "sites_fractional": [["Ga", 0.9896, 0.4874, 0.5445], ["Ga", 0.1734, 0.8324, 0.5429], ["Ga", 0.9924, 0.0136, 0.5416], ["Ga", 0.1777, 0.3405, 0.5421], ["Ga", 0.3297, 0.6671, 0.5308], ["Ga", 0.3293, 0.1584, 0.5429], ["Ga", 0.5083, 0.496, 0.5418], ["Ga", 0.6575, 0.8192, 0.5412], ["Ga", 0.508, 0.003, 0.5412], ["Ga", 0.6617, 0.3355, 0.5428], ["Ga", 0.8425, 0.6737, 0.5424], ["Ga", 0.8294, 0.1639, 0.5339], ["N", 0.1564, 0.6578, 0.5289], ["N", 0.3375, 0.9967, 0.5288], ["N", 0.1673, 0.1702, 0.5291], ["N", 0.342, 0.5045, 0.5276], ["N", 0.4997, 0.8331, 0.527], ["N", 0.4924, 0.3258, 0.5282], ["N", 0.6721, 0.6627, 0.5281], ["N", 0.8209, 0.9921, 0.5274], ["N", 0.6681, 0.1732, 0.5275], ["N", 0.8342, 0.5012, 0.5296], ["N", 0.0089, 0.8467, 0.5302], ["N", 0.0023, 0.3306, 0.529], ["Ga", 0.1612, 0.6658, 0.4903], ["Ga", 0.3337, 0.0001, 0.4915], ["Ga", 0.1676, 0.1669, 0.4915], ["Ga", 0.3352, 0.4976, 0.4899], ["Ga", 0.5031, 0.8365, 0.4896], ["Ga", 0.4986, 0.3317, 0.4913], ["Ga", 0.6677, 0.6652, 0.4911], ["Ga", 0.8322, 0.9972, 0.4899], ["Ga", 0.6651, 0.1685, 0.4901], ["Ga", 0.8327, 0.5002, 0.492], ["Ga", 0.0012, 0.8354, 0.4921], ["Ga", 0.0024, 0.3354, 0.4908], ["N", 0.0, 0.5, 0.4783], ["N", 0.1667, 0.8333, 0.4783], ["N", 0.0, 0.0, 0.4783], ["N", 0.1667, 0.3333, 0.4783], ["N", 0.3333, 0.6667, 0.4783], ["N", 0.3333, 0.1667, 0.4783], ["N", 0.5, 0.5, 0.4783], ["N", 0.6667, 0.8333, 0.4783], ["N", 0.5, 0.0, 0.4783], ["N", 0.6667, 0.3333, 0.4783], ["N", 0.8333, 0.6667, 0.4783], ["N", 0.8333, 0.1667, 0.4783], ["Ga", 0.0, 0.5, 0.4406], ["Ga", 0.1667, 0.8333, 0.4406], ["Ga", 0.0, 0.0, 0.4406], ["Ga", 0.1667, 0.3333, 0.4406], ["Ga", 0.3333, 0.6667, 0.4406], ["Ga", 0.3333, 0.1667, 0.4406], ["Ga", 0.5, 0.5, 0.4406], ["Ga", 0.6667, 0.8333, 0.4406], ["Ga", 0.5, 0.0, 0.4406], ["Ga", 0.6667, 0.3333, 0.4406], ["Ga", 0.8333, 0.6667, 0.4406], ["Ga", 0.8333, 0.1667, 0.4406], ["N", 0.1667, 0.6667, 0.4282], ["N", 0.3333, 1.0, 0.4282], ["N", 0.1667, 0.1667, 0.4282], ["N", 0.3333, 0.5, 0.4282], ["N", 0.5, 0.8333, 0.4282], ["N", 0.5, 0.3333, 0.4282], ["N", 0.6667, 0.6667, 0.4282], ["N", 0.8333, 1.0, 0.4282], ["N", 0.6667, 0.1667, 0.4282], ["N", 0.8333, 0.5, 0.4282], ["N", 0.0, 0.8333, 0.4282], ["N", 1.0, 0.3333, 0.4282], ["Ga", 0.1667, 0.6667, 0.3905], ["Ga", 0.3333, 1.0, 0.3905], ["Ga", 0.1667, 0.1667, 0.3905], ["Ga", 0.3333, 0.5, 0.3905], ["Ga", 0.5, 0.8333, 0.3905], ["Ga", 0.5, 0.3333, 0.3905], ["Ga", 0.6667, 0.6667, 0.3905], ["Ga", 0.8333, 1.0, 0.3905], ["Ga", 0.6667, 0.1667, 0.3905], ["Ga", 0.8333, 0.5, 0.3905], ["Ga", 0.0, 0.8333, 0.3905], ["Ga", 1.0, 0.3333, 0.3905], ["N", 0.0, 0.5, 0.3782], ["N", 0.1667, 0.8333, 0.3782], ["N", 0.0, 0.0, 0.3782], ["N", 0.1667, 0.3333, 0.3782], ["N", 0.3333, 0.6667, 0.3782], ["N", 0.3333, 0.1667, 0.3782], ["N", 0.5, 0.5, 0.3782], ["N", 0.6667, 0.8333, 0.3782], ["N", 0.5, 0.0, 0.3782], ["N", 0.6667, 0.3333, 0.3782], ["N", 0.8333, 0.6667, 0.3782], ["N", 0.8333, 0.1667, 0.3782], ["Ga", 0.0, 0.5, 0.3405], ["Ga", 0.1667, 0.8333, 0.3405], ["Ga", 0.0, 0.0, 0.3405], ["Ga", 0.1667, 0.3333, 0.3405], ["Ga", 0.3333, 0.6667, 0.3405], ["Ga", 0.3333, 0.1667, 0.3405], ["Ga", 0.5, 0.5, 0.3405], ["Ga", 0.6667, 0.8333, 0.3405], ["Ga", 0.5, 0.0, 0.3405], ["Ga", 0.6667, 0.3333, 0.3405], ["Ga", 0.8333, 0.6667, 0.3405], ["Ga", 0.8333, 0.1667, 0.3405], ["N", 0.1667, 0.6667, 0.3281], ["N", 0.3333, 1.0, 0.3281], ["N", 0.1667, 0.1667, 0.3281], ["N", 0.3333, 0.5, 0.3281], ["N", 0.5, 0.8333, 0.3281], ["N", 0.5, 0.3333, 0.3281], ["N", 0.6667, 0.6667, 0.3281], ["N", 0.8333, 1.0, 0.3281], ["N", 0.6667, 0.1667, 0.3281], ["N", 0.8333, 0.5, 0.3281], ["N", 0.0, 0.8333, 0.3281], ["N", 1.0, 0.3333, 0.3281], ["H", 0.3333, 1.0, 0.3085], ["H", 0.1667, 0.1667, 0.3085], ["H", 0.3333, 0.5, 0.3085], ["H", 0.5, 0.8333, 0.3085], ["H", 0.6667, 0.6667, 0.3085], ["H", 0.6667, 0.1667, 0.3085], ["H", 0.8333, 0.5, 0.3085], ["H", 0.0, 0.8333, 0.3085], ["H", 1.0, 0.3333, 0.3085], ["Ga", 0.9973, 0.5047, 0.0034], ["Ga", 0.1702, 0.8318, 0.9978], ["Ga", 0.0015, 0.996, 0.9969], ["Ga", 0.1674, 0.3333, 0.0005], ["Ga", 0.3318, 0.6593, 0.9993], ["Ga", 0.3334, 0.1646, 0.0058], ["Ga", 0.4987, 0.4978, 0.9988], ["Ga", 0.6665, 0.8355, 0.0053], ["Ga", 0.504, 0.0008, 0.9972], ["Ga", 0.6724, 0.3342, 0.9989], ["Ga", 0.8347, 0.6683, 1.0], ["Ga", 0.838, 0.1704, 0.997], ["N", 0.1716, 0.6674, 0.0126], ["N", 0.3383, 0.0006, 0.0123], ["N", 0.1658, 0.1654, 0.0122], ["N", 0.3351, 0.4973, 0.0131], ["N", 0.4963, 0.8296, 0.0119], ["N", 0.5036, 0.3336, 0.0113], ["N", 0.6648, 0.6659, 0.0117], ["N", 0.8363, 0.0016, 0.0114], ["N", 0.6704, 0.1679, 0.0114], ["N", 0.828, 0.5005, 0.0142], ["N", 0.0027, 0.8324, 0.0117], ["N", 0.0025, 0.3362, 0.0124], ["Ga", 0.168, 0.6675, 0.0499], ["Ga", 0.3341, 0.9981, 0.05], ["Ga", 0.1649, 0.1664, 0.0502], ["Ga", 0.3334, 0.5, 0.05], ["Ga", 0.4977, 0.8328, 0.05], ["Ga", 0.5025, 0.3349, 0.05], ["Ga", 0.6667, 0.6654, 0.0501], ["Ga", 0.8357, 0.0024, 0.0497], ["Ga", 0.6675, 0.167, 0.0489], ["Ga", 0.832, 0.4999, 0.0507], ["Ga", 0.0009, 0.8334, 0.0491], ["Ga", 0.9999, 0.3333, 0.0498], ["N", 0.0, 0.5, 0.0624], ["N", 0.1667, 0.8333, 0.0624], ["N", 0.0, 0.0, 0.0624], ["N", 0.1667, 0.3333, 0.0624], ["N", 0.3333, 0.6667, 0.0624], ["N", 0.3333, 0.1667, 0.0624], ["N", 0.5, 0.5, 0.0624], ["N", 0.6667, 0.8333, 0.0624], ["N", 0.5, 0.0, 0.0624], ["N", 0.6667, 0.3333, 0.0624], ["N", 0.8333, 0.6667, 0.0624], ["N", 0.8333, 0.1667, 0.0624], ["Ga", 0.0, 0.5, 0.1001], ["Ga", 0.1667, 0.8333, 0.1001], ["Ga", 0.0, 0.0, 0.1001], ["Ga", 0.1667, 0.3333, 0.1001], ["Ga", 0.3333, 0.6667, 0.1001], ["Ga", 0.3333, 0.1667, 0.1001], ["Ga", 0.5, 0.5, 0.1001], ["Ga", 0.6667, 0.8333, 0.1001], ["Ga", 0.5, 0.0, 0.1001], ["Ga", 0.6667, 0.3333, 0.1001], ["Ga", 0.8333, 0.6667, 0.1001], ["Ga", 0.8333, 0.1667, 0.1001], ["N", 0.1667, 0.6667, 0.1124], ["N", 0.3333, 1.0, 0.1124], ["N", 0.1667, 0.1667, 0.1124], ["N", 0.3333, 0.5, 0.1124], ["N", 0.5, 0.8333, 0.1124], ["N", 0.5, 0.3333, 0.1124], ["N", 0.6667, 0.6667, 0.1124], ["N", 0.8333, 1.0, 0.1124], ["N", 0.6667, 0.1667, 0.1124], ["N", 0.8333, 0.5, 0.1124], ["N", 0.0, 0.8333, 0.1124], ["N", 1.0, 0.3333, 0.1124], ["Ga", 0.1667, 0.6667, 0.1501], ["Ga", 0.3333, 1.0, 0.1501], ["Ga", 0.1667, 0.1667, 0.1501], ["Ga", 0.3333, 0.5, 0.1501], ["Ga", 0.5, 0.8333, 0.1501], ["Ga", 0.5, 0.3333, 0.1501], ["Ga", 0.6667, 0.6667, 0.1501], ["Ga", 0.8333, 1.0, 0.1501], ["Ga", 0.6667, 0.1667, 0.1501], ["Ga", 0.8333, 0.5, 0.1501], ["Ga", 0.0, 0.8333, 0.1501], ["Ga", 1.0, 0.3333, 0.1501], ["N", 0.0, 0.5, 0.1625], ["N", 0.1667, 0.8333, 0.1625], ["N", 0.0, 0.0, 0.1625], ["N", 0.1667, 0.3333, 0.1625], ["N", 0.3333, 0.6667, 0.1625], ["N", 0.3333, 0.1667, 0.1625], ["N", 0.5, 0.5, 0.1625], ["N", 0.6667, 0.8333, 0.1625], ["N", 0.5, 0.0, 0.1625], ["N", 0.6667, 0.3333, 0.1625], ["N", 0.8333, 0.6667, 0.1625], ["N", 0.8333, 0.1667, 0.1625], ["Ga", 0.0, 0.5, 0.2002], ["Ga", 0.1667, 0.8333, 0.2002], ["Ga", 0.0, 0.0, 0.2002], ["Ga", 0.1667, 0.3333, 0.2002], ["Ga", 0.3333, 0.6667, 0.2002], ["Ga", 0.3333, 0.1667, 0.2002], ["Ga", 0.5, 0.5, 0.2002], ["Ga", 0.6667, 0.8333, 0.2002], ["Ga", 0.5, 0.0, 0.2002], ["Ga", 0.6667, 0.3333, 0.2002], ["Ga", 0.8333, 0.6667, 0.2002], ["Ga", 0.8333, 0.1667, 0.2002], ["N", 0.1667, 0.6667, 0.2125], ["N", 0.3333, 1.0, 0.2125], ["N", 0.1667, 0.1667, 0.2125], ["N", 0.3333, 0.5, 0.2125], ["N", 0.5, 0.8333, 0.2125], ["N", 0.5, 0.3333, 0.2125], ["N", 0.6667, 0.6667, 0.2125], ["N", 0.8333, 1.0, 0.2125], ["N", 0.6667, 0.1667, 0.2125], ["N", 0.8333, 0.5, 0.2125], ["N", 0.0, 0.8333, 0.2125], ["N", 1.0, 0.3333, 0.2125], ["H", 0.3333, 1.0, 0.2322], ["H", 0.1667, 0.1667, 0.2322], ["H", 0.3333, 0.5, 0.2322], ["H", 0.5, 0.8333, 0.2322], ["H", 0.6667, 0.6667, 0.2322], ["H", 0.6667, 0.1667, 0.2322], ["H", 0.8333, 0.5, 0.2322], ["H", 0.0, 0.8333, 0.2322], ["H", 1.0, 0.3333, 0.2322], ["O", 0.0138, 0.3934, 0.7177], ["Ca", 0.291, 0.5241, 0.6592], ["Ca", 0.6791, 0.6514, 0.6727], ["O", 0.2975, 0.1158, 0.5776], ["Ca", 0.8111, 0.6177, 0.728], ["Ca", 0.0207, 0.1505, 0.9337], ["O", 0.7706, 0.5235, 0.6341], ["O", 0.4797, 0.5622, 0.8068], ["O", 0.5549, 0.2003, 0.9016], ["Ca", 0.1225, 0.9263, 0.9348], ["Ca", 0.2928, 0.8513, 0.8251], ["O", 0.6003, 0.3324, 0.7988], ["O", 0.7027, 0.3612, 0.9629], ["O", 0.9603, 0.0562, 0.5755], ["O", 0.7069, 0.4575, 0.8581], ["O", 0.1185, 0.1107, 0.6768], ["O", 0.0397, 0.8424, 0.6275], ["Si", 0.5458, 0.764, 0.6388], ["O", 0.4667, 0.4755, 0.9639], ["Ca", 0.038, 0.9283, 0.8064], ["Ca", 0.3863, 0.2879, 0.902], ["O", 0.6679, 0.4808, 0.6978], ["Ca", 0.3794, 0.1293, 0.7837], ["Ca", 0.0053, 0.6486, 0.601], ["O", 0.5313, 0.9912, 0.9637], ["O", 0.5379, 0.1808, 0.6261], ["O", 0.2075, 0.3946, 0.5756], ["Si", 0.0194, 0.6285, 0.906], ["Ca", 0.5961, 0.9985, 0.781], ["O", 0.9767, 0.0259, 0.7305], ["Ca", 0.949, 0.9568, 0.6501], ["O", 0.3561, 0.2466, 0.8594], ["O", 0.9634, 0.4787, 0.8182], ["O", 0.838, 0.7078, 0.8153], ["Ca", 0.9229, 0.6583, 0.8536], ["O", 0.6299, 0.3313, 0.5764], ["Ca", 0.69, 0.7763, 0.7975], ["O", 0.7279, 0.1825, 0.8539], ["O", 0.3343, 0.623, 0.9635], ["O", 0.2081, 0.8462, 0.9646], ["Ca", 0.0767, 0.9414, 0.5898], ["O", 0.503, 0.4922, 0.5768], ["Si", 0.2379, 0.797, 0.7616], ["Ca", 0.1627, 0.637, 0.7118], ["Ca", 0.5404, 0.2089, 0.8433], ["O", 0.1211, 0.3924, 0.8477], ["O", 0.0221, 0.7723, 0.9], ["Ca", 0.3552, 0.8175, 0.9388], ["O", 0.4652, 0.0446, 0.8101], ["O", 0.1893, 0.8144, 0.5779], ["O", 0.2227, 0.1977, 0.7989], ["O", 0.7288, 0.9146, 0.7604], ["O", 0.1486, 0.6249, 0.92], ["O", 0.8905, 0.8095, 0.6808], ["O", 0.8109, 0.6426, 0.9649], ["Ca", 0.9528, 0.6362, 0.7882], ["Ca", 0.4011, 0.9871, 0.6014], ["O", 0.0168, 0.0015, 0.9629], ["Ca", 0.9833, 0.6859, 0.6603], ["O", 0.6847, 0.2346, 0.6806], ["O", 0.5597, 0.0096, 0.5741], ["O", 0.1861, 0.3495, 0.9647], ["O", 0.7135, 0.8195, 0.633], ["Ca", 0.6422, 0.0845, 0.6504], ["Ca", 0.3285, 0.586, 0.7812], ["O", 0.4545, 0.6115, 0.6247], ["O", 0.8725, 0.5224, 0.9243], ["O", 0.9624, 0.4474, 0.5795], ["Ca", 0.8437, 0.1965, 0.8199], ["Ca", 0.0405, 0.4211, 0.945], ["O", 0.9762, 0.0855, 0.7801], ["Si", 0.1037, 0.4737, 0.8233], ["O", 0.4218, 0.9902, 0.8656], ["Ca", 0.4352, 0.2991, 0.6014], ["O", 0.6219, 0.7764, 0.575], ["Ca", 0.0976, 0.2495, 0.7146], ["O", 0.2784, 0.373, 0.6881], ["Ca", 0.7835, 0.3437, 0.8836], ["Ca", 0.8956, 0.4162, 0.6867], ["O", 0.1279, 0.6241, 0.7607], ["Ca", 0.6388, 0.5101, 0.8233], ["Ca", 0.5595, 0.2543, 0.7128], ["O", 0.7943, 0.4618, 0.7606], ["Si", 0.8896, 0.9573, 0.7564], ["Ca", 0.304, 0.3621, 0.832], ["O", 0.9723, 0.5327, 0.9695], ["O", 0.5113, 0.8796, 0.6267], ["Si", 0.334, 0.4808, 0.952], ["O", 0.7003, 0.9548, 0.8186], ["O", 0.8777, 0.7069, 0.5769], ["O", 0.3862, 0.8083, 0.77], ["O", 0.3369, 0.2992, 0.6437], ["Ca", 0.3925, 0.6043, 0.5852], ["O", 0.0932, 0.3506, 0.7998], ["O", 0.8249, 0.172, 0.6211], ["Ca", 0.6184, 0.9631, 0.858], ["O", 0.1104, 0.5664, 0.6651], ["Si", 0.2791, 0.2419, 0.6729], ["O", 0.3199, 0.965, 0.912], ["O", 0.2367, 0.8619, 0.7338], ["O", 0.9449, 0.2867, 0.9113], ["O", 0.7728, 0.2369, 0.7814], ["Ca", 0.6877, 0.1486, 0.9371], ["Ca", 0.1985, 0.9967, 0.8756], ["O", 0.3833, 0.1973, 0.6867], ["O", 0.1125, 0.869, 0.8403], ["Si", 0.8329, 0.5171, 0.9549], ["Si", 0.6811, 0.3124, 0.7745], ["O", 0.168, 0.1178, 0.9097], ["O", 0.8717, 0.1959, 0.9631], ["O", 0.9027, 0.8202, 0.7646], ["O", 0.5571, 0.2045, 0.755], ["O", 0.5133, 0.727, 0.6691], ["O", 0.988, 0.6594, 0.7045], ["Si", 0.1233, 0.2377, 0.7824], ["Ca", 0.6929, 0.6439, 0.6019], ["Si", 0.4655, 0.0306, 0.8962], ["Ca", 0.7112, 0.972, 0.597], ["Ca", 0.5728, 0.3311, 0.6585], ["Ca", 0.0782, 0.9174, 0.7086], ["O", 0.2419, 0.6204, 0.818], ["O", 0.178, 0.3255, 0.7563], ["Ca", 0.1323, 0.4429, 0.8897], ["Ca", 0.0107, 0.2706, 0.5949], ["Ca", 0.7505, 0.3272, 0.6079], ["O", 0.3104, 0.4572, 0.9214], ["Ca", 0.9761, 0.3903, 0.7584], ["O", 0.9973, 0.5426, 0.8794], ["O", 0.1815, 0.8598, 0.785], ["O", 0.5606, 0.9634, 0.9053]]}, "definitions": "The barrier for holes is the channel's valence edge less the insulator's, and that for electrons is the insulator's conduction edge less the channel's. By our own rule, the glass's valence edge passes over one filled level for every 20 anions, which in oxides usually puts it 0.2 to 0.7 eV under the highest, and with nitrogen can put it further. Its conduction edge passes over up to as many empty levels that are spread over fewer than ten atoms.", "run_times": ["r²SCAN and HSE06 on the channel's crystal (4 atoms): 11 s on 16 vCPUs (Intel Xeon).", "melt, quench and vibrations of the glass with PET-MAD, 6 runs (110 atoms): 2,308 to 2,383 s each on 4 vCPUs (AMD EPYC).", "r²SCAN relaxation of the glass in the DFT code, 6 runs (110 atoms): 135 to 1,179 s each on 16 vCPUs (AMD EPYC, Intel Xeon).", "levels of the glass in the DFT code, once with HSE06 and twice with dielectric-dependent PBE0, 6 runs (110 atoms): 240 to 661 s each on 16 vCPUs (AMD EPYC).", "melt and quench of the insulator on the channel with PET-MAD, 10 runs (298 atoms): 1,369 to 2,965 s each on 16 vCPUs (AMD EPYC).", "r²SCAN relaxation of the stack in the DFT code, 10 runs (388 atoms): 345 to 1,219 s each on 16 vCPUs (Intel Xeon)."]}